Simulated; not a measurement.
{"formula": "Ni2TiSn", "space_group": "Fm-3m", "property": "phonon-limited electrical resistivity", "method": {"name": "An attempt at harmonic phonons and their coupling to the electrons by linear response in r²SCAN, without spin–orbit coupling", "program": "dft", "known_error": "In our tests, several metals that have been made had an imaginary phonon in PBEsol, and of the 48 that didn't, three had one in r²SCAN."}, "structure": {"cell": {"a": 6.067}, "sites": [["Ni", "8c", 0.25, 0.25, 0.25], ["Ti", "4a", 0, 0, 0], ["Sn", "4b", 0.5, 0.5, 0.5]], "relaxed_in": "r²SCAN", "starting_structure": "a measured one from the Crystallography Open Database"}, "values": {"resistivity_300K_microohm_cm": null}, "ground_state": {"method": "r²SCAN", "program": "dft", "energy_above_hull_meV_per_atom": 56, "magnetic_order": "none"}, "notes_on_the_results": {"notes": ["No value is given. In r²SCAN it has an imaginary harmonic phonon, of 3.5i meV at q = (0.67, 0.67, 0) in the reciprocal axes of the cell that is given. The crystal may distort, or be held by its atoms' own motion, or the functional may be wrong. A mode this small can also come from too few k-points. In that phonon, Ni has 79% of the atoms' mean square displacement and Sn 19%. Of the mean square motion between Ni and its nearest neighbours (Ti and Sn), 12% is along the bonds and the rest across them."]}, "run_times": {"this_property": ["r²SCAN single point (4 atoms, 6×6×6 k-mesh): 4 s on 4 vCPUs (AMD EPYC).", "r²SCAN relaxation, 2 runs (4 atoms): 8 s (9×9×9 k-mesh, 3 steps) and 11 s (16×16×16 k-mesh, 2 steps) on 4 vCPUs (AMD EPYC).", "r²SCAN DFPT electron–phonon coupling with its ground state, Boltzmann resistivity and Eliashberg equations, stopped early after an imaginary phonon (4 atoms, 9×9×9 k-mesh, 3×3×3 q-mesh): 47 s on 16 vCPUs (AMD EPYC).", "Together these used 14 vCPU-minutes."]}}